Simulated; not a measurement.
{"series": "Mo(N(CH3)2)4* → Mo(CH3NCH2)(N(CH3)2)3* + H*, on the clean faces of conductors", "what_changes": "the face", "about": "These values are gathered from the members' own records, and the series may have further members that aren't given here. A pair of members is compared in the methods that have both. The methods disagree on it if two put it in opposite orders, each by more than any stated margin, and it's otherwise too close to tell if one is within that margin. Signs are counted likewise. A percentage is null where the mean size is within the margin. Agreement between methods doesn't show that they're right.", "quantities": [{"quantity": "the reaction's energy, in eV", "methods_and_checks": ["Plane-wave PAW DFT. rev-vdW-DF2 made the structures and vibrations, from starts that learned potentials proposed, and r²SCAN+rVV10, optB88-vdW and RPBE are single points on those structures. optB88-vdW is close kin to rev-vdW-DF2, so their agreement shows little, and RPBE has no dispersion, so it binds large fragments too weakly. A star marks what is adsorbed. Each fragment is alone in its cell on a clean face, where a film that grows is crowded and rough. Energies are electronic, with no zero-point energy unless they say so. Against 9 binding energies of H, O and small molecules on Ru, Rh and Ir, derived from measurements, the mean absolute error was 0.33 eV (29% of the mean size) in rev-vdW-DF2, 0.49 (43%) in r²SCAN+rVV10, 0.33 (29%) in optB88-vdW and 0.29 (25%) in RPBE. In rev-vdW-DF2, all of them were too strong. RPBE's error is mostly that of NH₃ and two alkanes, which it binds too weakly or not at all. In rev-vdW-DF2, 7 differences between them of over 0.2 eV (0.61 on average) were 25% off, and 100% had the right sign. So rev-vdW-DF2 missed our pass mark (0.2 eV and 25%, with differences under 50% off and 85% right in sign). Trends between faces are barely tested. No measured case had a halogen, a precursor or a large ligand, or was on Mo or a compound. In all 26 whole reactions that were checked against tabulated enthalpies (of metal halides, carbonyls and RuO₄), all four methods put the way from the gaseous precursor to the film too far uphill, by a mean 1.6 to 1.9 eV a molecule (47% to 57% of the mean size). Their spread doesn't show this error, and how it's shared among the steps is unknown."], "members": [{"member": "Mo(110)", "rev-vdW-DF2": -1.2, "r²SCAN+rVV10": -1.3, "optB88-vdW": -1.07, "RPBE": -1.12}, {"member": "Mo(111)", "rev-vdW-DF2": -1.06, "r²SCAN+rVV10": -1.22, "optB88-vdW": -0.95, "RPBE": -0.78}, {"member": "Mo(321)", "rev-vdW-DF2": -0.79, "r²SCAN+rVV10": -0.91, "optB88-vdW": -0.81, "RPBE": -1.17}, {"member": "Mo₃Si(110)", "note": "Mo(N(CH3)2)4* is taken as it lands from the gas, with no full bond from its Mo to the slab. A form with one may be much lower, and may be the one in which it lands on another face. ", "rev-vdW-DF2": -1.82, "r²SCAN+rVV10": -1.84, "optB88-vdW": -1.57, "RPBE": 0.13}, {"member": "Mo₅Si₃(110)", "rev-vdW-DF2": -0.48, "r²SCAN+rVV10": -0.49, "optB88-vdW": -0.29, "RPBE": 0.35}, {"member": "hexagonal MoSi₂(10-11)", "rev-vdW-DF2": -0.44, "r²SCAN+rVV10": -0.62, "optB88-vdW": -0.39, "RPBE": -0.34}, {"member": "tetragonal MoSi₂(110)", "rev-vdW-DF2": -0.03, "r²SCAN+rVV10": 0.1, "optB88-vdW": -0.02, "RPBE": 0.09}, {"member": "tetragonal MoSi₂(112)", "rev-vdW-DF2": -0.29, "r²SCAN+rVV10": -0.35, "optB88-vdW": -0.37, "RPBE": -0.3}, {"member": "β-Mo₂N(001)", "note": "Mo(N(CH3)2)4* has a moment in r²SCAN+rVV10 that differs from rev-vdW-DF2's by over 2 μB, so that energy may include the slab's own magnetism.", "rev-vdW-DF2": -0.61, "r²SCAN+rVV10": -0.27, "optB88-vdW": -0.44, "RPBE": -0.24}], "agreement": {"margin": 0.05, "all methods but RPBE": {"on_each_member's_sign": {"agree": 8, "disagree": 0, "too_close_to_tell": 1}, "on_each_pair's_order": {"agree": 30, "disagree": 4, "too_close_to_tell": 2}}, "all methods": {"on_each_member's_sign": {"agree": 6, "disagree": 2, "too_close_to_tell": 1}, "on_each_pair's_order": {"agree": 20, "disagree": 12, "too_close_to_tell": 4}}, "r²SCAN+rVV10 against rev-vdW-DF2": {"on_each_member's_sign": {"agree": 8, "disagree": 0, "too_close_to_tell": 1}, "on_each_pair's_order": {"agree": 32, "disagree": 3, "too_close_to_tell": 1}, "mean_difference": -0.02, "mean_absolute_difference_as_percent_of_the_mean_size": 16.7, "mean_absolute_difference_in_changes_between_members_as_percent_of_their_mean_size": 28.4}, "optB88-vdW against rev-vdW-DF2": {"on_each_member's_sign": {"agree": 8, "disagree": 0, "too_close_to_tell": 1}, "on_each_pair's_order": {"agree": 32, "disagree": 1, "too_close_to_tell": 3}, "mean_difference": 0.09, "mean_absolute_difference_as_percent_of_the_mean_size": 15.0, "mean_absolute_difference_in_changes_between_members_as_percent_of_their_mean_size": 20.5}, "RPBE against rev-vdW-DF2": {"on_each_member's_sign": {"agree": 6, "disagree": 2, "too_close_to_tell": 1}, "on_each_pair's_order": {"agree": 21, "disagree": 11, "too_close_to_tell": 4}, "mean_difference": 0.371, "mean_absolute_difference_as_percent_of_the_mean_size": 61.3, "mean_absolute_difference_in_changes_between_members_as_percent_of_their_mean_size": 110.1}}}, {"quantity": "the barrier, as the rise from the reactants to the highest of them, the top and the products, in eV", "methods_and_checks": ["Plane-wave PAW DFT. rev-vdW-DF2 made the structures and vibrations, from starts that learned potentials proposed, and r²SCAN+rVV10, optB88-vdW and RPBE are single points on those structures. optB88-vdW is close kin to rev-vdW-DF2, so their agreement shows little, and RPBE has no dispersion, so it binds large fragments too weakly. A star marks what is adsorbed. Each fragment is alone in its cell on a clean face, where a film that grows is crowded and rough. Energies are electronic, with no zero-point energy unless they say so. Against 15 barriers of small molecules on Ru, Rh, Ir and NiAl, derived from measurements (three are those of functionals that match molecular beams, one of them RPBE), the mean absolute error was 0.41 eV (46% of the mean size) in rev-vdW-DF2, 0.50 (55%) in r²SCAN+rVV10, 0.35 (39%) in optB88-vdW and 0.16 (18%) in RPBE. On average rev-vdW-DF2 put the 7 from the gas 0.56 eV (77%) too low, the 5 splittings on the surface 0.29 eV (31%) too low and the 3 recombinations 0.28 eV (22%) too high. In rev-vdW-DF2, 29 differences between them of over 0.2 eV (0.87 on average) were 58% off, and 86% had the right sign. So rev-vdW-DF2 missed our pass mark (0.2 eV and 25%, with differences under 50% off and 85% right in sign). RPBE met it. Trends between faces are barely tested. No measured case had a halogen, a precursor or a large ligand, or was on Mo or a silicide. In all 26 whole reactions that were checked against tabulated enthalpies (of metal halides, carbonyls and RuO₄), all four methods put the way from the gaseous precursor to the film too far uphill, by a mean 1.6 to 1.9 eV a molecule (47% to 57% of the mean size). Their spread doesn't show this error, and how it's shared among the steps is unknown."], "members": [{"member": "Mo(110)", "rev-vdW-DF2": 0.39, "r²SCAN+rVV10": 0.44, "optB88-vdW": 0.45, "RPBE": 0.21}, {"member": "Mo(111)", "rev-vdW-DF2": 0.31, "r²SCAN+rVV10": 0.33, "optB88-vdW": 0.33, "RPBE": 0.28}, {"member": "Mo(321)", "rev-vdW-DF2": 0.48, "r²SCAN+rVV10": 0.54, "optB88-vdW": 0.52, "RPBE": 0.57}, {"member": "Mo₃Si(110)", "note": "Mo(N(CH3)2)4* is taken as it lands from the gas, with no full bond from its Mo to the slab. A form with one may be much lower, and may be the one in which it lands on another face. ", "rev-vdW-DF2": 0.0, "r²SCAN+rVV10": 0.0, "optB88-vdW": 0.0, "RPBE": 1.44}, {"member": "Mo₅Si₃(110)", "rev-vdW-DF2": 0.99, "r²SCAN+rVV10": 1.07, "optB88-vdW": 1.05, "RPBE": 1.17}, {"member": "hexagonal MoSi₂(10-11)", "rev-vdW-DF2": 1.08, "r²SCAN+rVV10": 1.26, "optB88-vdW": 0.97, "RPBE": 0.69}, {"member": "tetragonal MoSi₂(110)", "rev-vdW-DF2": 0.6, "r²SCAN+rVV10": 0.7, "optB88-vdW": 0.67, "RPBE": 0.69}, {"member": "tetragonal MoSi₂(112)", "rev-vdW-DF2": 1.21, "r²SCAN+rVV10": 1.2, "optB88-vdW": 1.2, "RPBE": 1.21}, {"member": "β-Mo₂N(001)", "note": "Mo(N(CH3)2)4* has a moment in r²SCAN+rVV10 that differs from rev-vdW-DF2's by over 2 μB, so that energy may include the slab's own magnetism. The top has a moment in r²SCAN+rVV10 that differs from rev-vdW-DF2's by over 2 μB, so that energy may include the slab's own magnetism.", "rev-vdW-DF2": 0.6, "r²SCAN+rVV10": 0.69, "optB88-vdW": 0.66, "RPBE": 0.73}], "agreement": {"margin": 0.05, "all methods but RPBE": {"on_each_member's_sign": {"agree": 8, "disagree": 0, "too_close_to_tell": 1}, "on_each_pair's_order": {"agree": 33, "disagree": 2, "too_close_to_tell": 1}}, "all methods": {"on_each_member's_sign": {"agree": 8, "disagree": 0, "too_close_to_tell": 1}, "on_each_pair's_order": {"agree": 21, "disagree": 11, "too_close_to_tell": 4}}, "r²SCAN+rVV10 against rev-vdW-DF2": {"on_each_member's_sign": {"agree": 8, "disagree": 0, "too_close_to_tell": 1}, "on_each_pair's_order": {"agree": 34, "disagree": 1, "too_close_to_tell": 1}, "mean_difference": 0.0633, "mean_absolute_difference_as_percent_of_the_mean_size": 10.4, "mean_absolute_difference_in_changes_between_members_as_percent_of_their_mean_size": 14.5}, "optB88-vdW against rev-vdW-DF2": {"on_each_member's_sign": {"agree": 8, "disagree": 0, "too_close_to_tell": 1}, "on_each_pair's_order": {"agree": 34, "disagree": 1, "too_close_to_tell": 1}, "mean_difference": 0.0211, "mean_absolute_difference_as_percent_of_the_mean_size": 7.6, "mean_absolute_difference_in_changes_between_members_as_percent_of_their_mean_size": 12.9}, "RPBE against rev-vdW-DF2": {"on_each_member's_sign": {"agree": 8, "disagree": 0, "too_close_to_tell": 1}, "on_each_pair's_order": {"agree": 22, "disagree": 10, "too_close_to_tell": 4}, "mean_difference": 0.148, "mean_absolute_difference_as_percent_of_the_mean_size": 44.7, "mean_absolute_difference_in_changes_between_members_as_percent_of_their_mean_size": 104.0}}}]}